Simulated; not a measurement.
{"series": "Ions by the loss of F from SFX, in the gas", "what_changes": "the ligand X", "about": "These values are gathered from the members' own records, and the series may have further members that aren't given here. A pair of members is compared in the methods that have both. The methods disagree on it if two put it in opposite orders, each by more than any stated margin, and it's otherwise too close to tell if one is within that margin. Signs are counted likewise. A percentage is null where the mean size is within the margin. Agreement between methods doesn't show that they're right.", "quantities": [{"quantity": "the threshold at 0 K of dissociative attachment, with the electron on what is lost, in eV", "methods_and_checks": ["A threshold is the least energy that an electron has to bring for the parts at rest, with no barrier or resonance calculated, and a negative one means that the step gives out energy. Single points in PySCF, in a triple-zeta basis with diffuse functions (quadruple zeta for CCSD(T)), on ωB97X-D3(BJ) structures, with a shared spin–orbit shift and, unless the value is vertical, zero-point energy. A member may never have been made. Each ion has the lowest form that any start reached. Other isomers weren't searched for, and may lie lower. Thresholds of attachment aren't checked against measurements."], "members": [{"member": "e⁻ + SF2 → SF + F⁻ (X = F)", "ωB97M-V": 0.55, "PBE0-D3(BJ)": 0.52, "r²SCAN-D4": 0.52, "B2GP-PLYP-D3(BJ)": 0.35, "CCSD(T)": 0.45}, {"member": "e⁻ + SFCl → SCl + F⁻ (X = Cl)", "ωB97M-V": 0.25, "PBE0-D3(BJ)": 0.21, "r²SCAN-D4": 0.21, "B2GP-PLYP-D3(BJ)": 0.05, "CCSD(T)": 0.14}, {"member": "e⁻ + SFBr → SBr + F⁻ (X = Br)", "ωB97M-V": 0.17, "PBE0-D3(BJ)": 0.13, "r²SCAN-D4": 0.12, "B2GP-PLYP-D3(BJ)": -0.03, "CCSD(T)": 0.05}], "agreement": {"margin": 0.05, "all methods": {"on_each_member's_sign": {"agree": 1, "disagree": 0, "too_close_to_tell": 2}, "on_each_pair's_order": {"agree": 3, "disagree": 0}}, "PBE0-D3(BJ) against ωB97M-V": {"on_each_member's_sign": {"agree": 3, "disagree": 0}, "on_each_pair's_order": {"agree": 3, "disagree": 0}, "mean_difference": -0.0367, "mean_absolute_difference_as_percent_of_the_mean_size": 11.3, "mean_absolute_difference_in_changes_between_members_as_percent_of_their_mean_size": 2.6}, "r²SCAN-D4 against ωB97M-V": {"on_each_member's_sign": {"agree": 3, "disagree": 0}, "on_each_pair's_order": {"agree": 3, "disagree": 0}, "mean_difference": -0.04, "mean_absolute_difference_as_percent_of_the_mean_size": 12.4, "mean_absolute_difference_in_changes_between_members_as_percent_of_their_mean_size": 5.3}, "B2GP-PLYP-D3(BJ) against ωB97M-V": {"on_each_member's_sign": {"agree": 1, "disagree": 0, "too_close_to_tell": 2}, "on_each_pair's_order": {"agree": 3, "disagree": 0}, "mean_difference": -0.2, "mean_absolute_difference_as_percent_of_the_mean_size": 61.9, "mean_absolute_difference_in_changes_between_members_as_percent_of_their_mean_size": 0.0}, "CCSD(T) against ωB97M-V": {"on_each_member's_sign": {"agree": 2, "disagree": 0, "too_close_to_tell": 1}, "on_each_pair's_order": {"agree": 3, "disagree": 0}, "mean_difference": -0.11, "mean_absolute_difference_as_percent_of_the_mean_size": 34.0, "mean_absolute_difference_in_changes_between_members_as_percent_of_their_mean_size": 5.3}}}, {"quantity": "the threshold at 0 K of dissociative ionisation, in eV", "methods_and_checks": ["A threshold is the least energy that an electron has to bring for the parts at rest, with no barrier or resonance calculated, and a negative one means that the step gives out energy. Single points in PySCF, in a triple-zeta basis with diffuse functions (quadruple zeta for CCSD(T)), on ωB97X-D3(BJ) structures, with a shared spin–orbit shift and, unless the value is vertical, zero-point energy. A member may never have been made. Each ion has the lowest form that any start reached. Other isomers weren't searched for, and may lie lower. The check that follows covers only the members that are marked as within it. On 16 measured thresholds of dissociative ionisation (of halomethanes, three hydrides and three carbonyls), ωB97M-V is off by a mean of 0.25 eV (2.1%), which passes the limit of 3% that was set beforehand, as do its trends."], "members": [{"member": "e⁻ + SF2 → SF⁺ + F + 2 e⁻ (X = F)", "ωB97M-V": 14.03, "PBE0-D3(BJ)": 13.83, "r²SCAN-D4": 13.83, "B2GP-PLYP-D3(BJ)": 13.76, "CCSD(T)": 13.91}, {"member": "e⁻ + SFCl → SCl⁺ + F + 2 e⁻ (X = Cl)", "ωB97M-V": 13.17, "PBE0-D3(BJ)": 12.96, "r²SCAN-D4": 12.95, "B2GP-PLYP-D3(BJ)": 12.92, "CCSD(T)": 13.07}, {"member": "e⁻ + SFBr → SBr⁺ + F + 2 e⁻ (X = Br)", "ωB97M-V": 12.89, "PBE0-D3(BJ)": 12.66, "r²SCAN-D4": 12.65, "B2GP-PLYP-D3(BJ)": 12.62, "CCSD(T)": 12.77}], "agreement": {"margin": 0.05, "all methods": {"on_each_member's_sign": {"agree": 3, "disagree": 0}, "on_each_pair's_order": {"agree": 3, "disagree": 0}}, "PBE0-D3(BJ) against ωB97M-V": {"on_each_member's_sign": {"agree": 3, "disagree": 0}, "on_each_pair's_order": {"agree": 3, "disagree": 0}, "mean_difference": -0.213, "mean_absolute_difference_as_percent_of_the_mean_size": 1.6, "mean_absolute_difference_in_changes_between_members_as_percent_of_their_mean_size": 2.6}, "r²SCAN-D4 against ωB97M-V": {"on_each_member's_sign": {"agree": 3, "disagree": 0}, "on_each_pair's_order": {"agree": 3, "disagree": 0}, "mean_difference": -0.22, "mean_absolute_difference_as_percent_of_the_mean_size": 1.6, "mean_absolute_difference_in_changes_between_members_as_percent_of_their_mean_size": 3.5}, "B2GP-PLYP-D3(BJ) against ωB97M-V": {"on_each_member's_sign": {"agree": 3, "disagree": 0}, "on_each_pair's_order": {"agree": 3, "disagree": 0}, "mean_difference": -0.263, "mean_absolute_difference_as_percent_of_the_mean_size": 2.0, "mean_absolute_difference_in_changes_between_members_as_percent_of_their_mean_size": 1.8}, "CCSD(T) against ωB97M-V": {"on_each_member's_sign": {"agree": 3, "disagree": 0}, "on_each_pair's_order": {"agree": 3, "disagree": 0}, "mean_difference": -0.113, "mean_absolute_difference_as_percent_of_the_mean_size": 0.8, "mean_absolute_difference_in_changes_between_members_as_percent_of_their_mean_size": 1.8}}}, {"quantity": "the threshold at 0 K of dissociative attachment, with the electron on what remains, in eV", "methods_and_checks": ["A threshold is the least energy that an electron has to bring for the parts at rest, with no barrier or resonance calculated, and a negative one means that the step gives out energy. Single points in PySCF, in a triple-zeta basis with diffuse functions (quadruple zeta for CCSD(T)), on ωB97X-D3(BJ) structures, with a shared spin–orbit shift and, unless the value is vertical, zero-point energy. A member may never have been made. Each ion has the lowest form that any start reached. Other isomers weren't searched for, and may lie lower. Thresholds of attachment aren't checked against measurements."], "members": [{"member": "e⁻ + SF2 → SF⁻ + F (X = F)", "ωB97M-V": 1.65, "PBE0-D3(BJ)": 1.61, "r²SCAN-D4": 1.68, "B2GP-PLYP-D3(BJ)": 1.54, "CCSD(T)": 1.56}, {"member": "e⁻ + SFCl → SCl⁻ + F (X = Cl)", "ωB97M-V": 1.11, "PBE0-D3(BJ)": 1.08, "r²SCAN-D4": 1.16, "B2GP-PLYP-D3(BJ)": 1.0, "CCSD(T)": 0.99}, {"member": "e⁻ + SFBr → SBr⁻ + F (X = Br)", "ωB97M-V": 0.99, "PBE0-D3(BJ)": 0.95, "r²SCAN-D4": 1.04, "B2GP-PLYP-D3(BJ)": 0.88, "CCSD(T)": 0.86}], "agreement": {"margin": 0.05, "all methods": {"on_each_member's_sign": {"agree": 3, "disagree": 0}, "on_each_pair's_order": {"agree": 3, "disagree": 0}}, "PBE0-D3(BJ) against ωB97M-V": {"on_each_member's_sign": {"agree": 3, "disagree": 0}, "on_each_pair's_order": {"agree": 3, "disagree": 0}, "mean_difference": -0.0367, "mean_absolute_difference_as_percent_of_the_mean_size": 2.9, "mean_absolute_difference_in_changes_between_members_as_percent_of_their_mean_size": 1.5}, "r²SCAN-D4 against ωB97M-V": {"on_each_member's_sign": {"agree": 3, "disagree": 0}, "on_each_pair's_order": {"agree": 3, "disagree": 0}, "mean_difference": 0.0433, "mean_absolute_difference_as_percent_of_the_mean_size": 3.5, "mean_absolute_difference_in_changes_between_members_as_percent_of_their_mean_size": 3.0}, "B2GP-PLYP-D3(BJ) against ωB97M-V": {"on_each_member's_sign": {"agree": 3, "disagree": 0}, "on_each_pair's_order": {"agree": 3, "disagree": 0}, "mean_difference": -0.11, "mean_absolute_difference_as_percent_of_the_mean_size": 8.8, "mean_absolute_difference_in_changes_between_members_as_percent_of_their_mean_size": 0.0}, "CCSD(T) against ωB97M-V": {"on_each_member's_sign": {"agree": 3, "disagree": 0}, "on_each_pair's_order": {"agree": 3, "disagree": 0}, "mean_difference": -0.113, "mean_absolute_difference_as_percent_of_the_mean_size": 9.1, "mean_absolute_difference_in_changes_between_members_as_percent_of_their_mean_size": 6.1}}}]}